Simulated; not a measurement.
{"material": "amorphous SiO₂/largely crystalline HfO₂ with an oxide layer of 75% Ce and 25% Tc", "family": "dipole layers between amorphous silica and largely crystalline hafnia", "design": {"dopant": "Ce", "codopant": "Tc", "share": 25}, "added_cations_1e14_per_cm2": {"Ce": 5.44, "Tc": 1.81}, "method": "Learned potentials made this structure. NEP89 quenched the two films, and PET-MAD relaxed them, and then, with every mass set to 25 u, melted the middle of the stack at 5000 K, held it at 3200 K for 4.5 ps, cooled it to 1400 K in 9 ps and then to 100 K, and relaxed it. r²SCAN at 500 eV (PAW, Γ point, dipole correction) then relaxed it for up to 12 steps, towards 0.12 eV/Å. Atoms tagged 0 stayed where the potentials put them, and those tagged 2 moved as one body. The undoped stacks' and crystalline oxides' values were calculated beforehand in the DFT code, with the same PAW files. A threshold shift is the vacuum step of a blank, which is the same stack with a layer of HfO₂, less this stack's. In trials with Tc alone, no chain of bonds joined the silica to the hafnia in 8 of 11 cells. The shift of such a cell is that of two separate faces with the oxide between them, and not of a bonded gate stack.", "check_against_measurements": "This method missed its check: for six elements, differences between mean shifts were 0.32 V off, where 0.25 was allowed and predicting no change gives 0.44. That supports a large change's direction, and not its size. The other quantities are unchecked. No measured shift was compared for Ce. No measured shift was compared for Tc.", "limits": "There is no silicon channel, gate metal or fixed charge, and the layer was put at the interface by hand. The potentials have no explicit long-range electrostatics. PET-MAD's energies favour large dipoles more than r²SCAN's do, so it probably exaggerates differences between layers. The slab's free faces can set its gap. The melt's height is fixed by an assumed volume for each oxide, which the added thickness mostly repeats.", "note": "This is one small glass. Its step scatters from glass to glass by 0.6 to 1.2 V, depending on the layer, so only the mean of many is a prediction. A state's shares are as the DFT code divides it among the atoms, and another division would give other shares.", "zero_of_the_shifts": "The blank only adds HfO₂ to HfO₂, which should shift nothing, yet its vacuum step lies 0.26 ± 0.05 V from that of the stack with no layer, for an unknown cause. So the zero of these shifts is unsure by about that much, and those from the blank were mostly more negative than the measured ones.", "threshold_shift_of_all_cells_V": {"mean": -0.52, "standard_error": 0.061, "cells": 114, "mean_from_the_stack_with_no_layer": -0.253}, "r2SCAN": {"vacuum_step_hafnia_less_silica_eV": -2.103, "slab_gap_eV": 1.764, "highest_filled_state_shares": {"Si": 0.0, "O": 0.95, "Hf": 0.05, "Ce": 0.0, "Tc": 0.0}, "lowest_empty_state_shares": {"Si": 0.0, "O": 0.03, "Hf": 0.0, "Ce": 0.97, "Tc": 0.0}, "threshold_shift_V": -0.202, "largest_force_left_eV_per_angstrom": 0.262, "dopants": {"Ce": {"effective_coordination_number": 4.75, "oxygen_bond_angstrom": 2.206, "share_of_its_oxygens_on_Si": 0.41, "share_of_its_oxygens_on_Hf": 0.48}, "Tc": {"effective_coordination_number": 3.9, "oxygen_bond_angstrom": 1.718, "share_of_its_oxygens_on_Si": 0.12, "share_of_its_oxygens_on_Hf": 0.12}}, "Si_O_Si_bridges": 42, "oxygens_on_one_Si": 12, "O_O_bonds": 0}, "structure_from_the_learned_potentials": {"cell_angstrom": [10.5, 10.5, 30.0], "elements": "Si O Si Si Si O O Si O O Si O O O O O Si O Si O O O O Si O Si Si O O O O Si O O O Si Si Si O O O Si Si Si Si O Si O O O O O O Si O O Si O O O O O O O O O Si O O Si O O Hf Hf O O O O Hf O Hf O O O O O O O Hf O O O O Hf Hf O O O Hf Hf O O Hf Hf O O O Hf O O O O O O O Hf Hf O Hf O O O O O O O O Hf O Hf O Hf Hf O O Hf O Hf O Hf O Hf Hf O O O Ce O O Tc Ce O Ce O Ce O O O Ce Ce O O O O O Tc O O O O O", "tags": "000101000001100001110101011000110100001110110110101011000011010011101011212221211122111211212222122122212211221122212211112211121211211221221111111111111111111111111111111", "positions_angstrom": [[4.517, 4.554, 6.006], [3.075, 4.313, 6.699], [4.161, 9.939, 6.023], [8.192, 7.264, 12.0], [8.043, 7.101, 6.088], [4.299, 0.328, 10.012], [4.951, 3.144, 5.349], [3.866, 0.668, 8.504], [1.1, 3.578, 8.366], [8.564, 9.489, 8.454], [5.426, 1.963, 6.366], [7.185, 3.846, 17.041], [6.794, 10.01, 10.171], [9.339, 2.092, 8.094], [1.422, 2.11, 6.258], [8.844, 5.83, 5.492], [1.598, 0.598, 6.839], [4.968, 8.288, 10.877], [1.195, 0.907, 14.316], [8.136, 8.288, 13.257], [9.036, 8.365, 6.15], [0.32, 3.056, 17.636], [6.899, 2.22, 6.932], [2.996, 4.741, 16.478], [2.257, 0.732, 8.318], [5.474, 6.746, 10.925], [8.282, 9.419, 10.04], [7.51, 6.721, 7.586], [4.508, 1.939, 7.72], [8.569, 0.456, 6.197], [1.904, 5.941, 16.896], [9.341, 5.076, 13.385], [5.689, 4.797, 7.113], [2.629, 4.484, 12.718], [2.621, 10.382, 5.804], [6.006, 6.187, 7.885], [9.541, 4.578, 6.208], [8.461, 1.982, 6.713], [7.517, 2.23, 11.031], [5.805, 6.162, 9.457], [9.308, 10.133, 11.075], [9.264, 9.726, 6.987], [4.165, 4.403, 12.227], [1.709, 3.736, 13.774], [1.624, 3.633, 6.813], [0.401, 10.389, 13.315], [9.591, 0.43, 12.457], [5.227, 0.574, 5.551], [4.298, 5.822, 11.488], [0.638, 4.596, 5.948], [4.365, 5.517, 16.218], [5.017, 7.252, 7.164], [0.268, 4.453, 13.789], [5.332, 9.872, 10.849], [9.304, 4.631, 7.841], [4.519, 5.859, 5.015], [5.155, 7.275, 5.538], [0.322, 10.137, 7.032], [10.045, 1.9, 11.924], [8.357, 7.875, 10.512], [6.736, 7.377, 5.154], [8.487, 3.901, 12.648], [4.384, 8.617, 5.116], [4.37, 9.854, 7.662], [9.445, 6.262, 12.288], [9.654, 3.745, 10.244], [8.91, 2.925, 11.416], [8.979, 3.137, 5.691], [8.732, 9.912, 16.007], [10.008, 3.449, 8.726], [4.583, 3.056, 11.449], [8.334, 0.686, 13.461], [3.649, 2.87, 23.465], [1.874, 6.371, 20.896], [8.892, 1.459, 22.98], [3.651, 1.498, 24.939], [1.902, 3.988, 23.163], [3.265, 3.58, 17.56], [0.15, 2.873, 23.46], [5.235, 5.619, 18.886], [5.401, 1.402, 20.902], [3.597, 7.888, 21.232], [5.398, 1.459, 22.979], [3.647, 6.758, 24.91], [3.618, 2.615, 21.359], [1.773, 7.757, 19.443], [7.168, 2.528, 21.341], [1.904, 9.244, 23.151], [5.388, 6.621, 20.801], [7.07, 5.396, 20.862], [7.15, 4.318, 24.984], [9.079, 5.055, 19.209], [3.646, 4.316, 24.985], [0.152, 8.128, 23.431], [5.398, 5.466, 24.549], [8.898, 3.985, 23.168], [7.027, 2.597, 14.638], [3.655, 9.554, 24.969], [8.902, 0.203, 24.557], [0.134, 9.071, 19.686], [5.397, 3.986, 23.173], [0.152, 4.318, 24.978], [7.152, 8.124, 23.435], [3.582, 3.871, 19.63], [0.149, 6.758, 24.903], [5.395, 6.713, 22.957], [0.136, 0.021, 21.142], [8.93, 6.375, 20.841], [5.407, 9.242, 23.154], [1.902, 6.718, 22.953], [1.851, 4.966, 19.403], [0.127, 5.279, 21.179], [7.147, 1.5, 24.941], [0.154, 9.555, 24.969], [0.151, 1.499, 24.93], [8.836, 1.167, 20.805], [3.654, 8.125, 23.433], [7.147, 6.758, 24.912], [5.255, 7.11, 17.414], [3.847, 0.389, 17.601], [8.925, 2.468, 19.34], [10.404, 7.171, 15.532], [8.894, 6.714, 22.954], [7.156, 9.555, 24.974], [6.327, 6.828, 15.634], [3.757, 5.349, 21.036], [5.278, 2.676, 19.352], [1.901, 5.466, 24.542], [2.277, 0.392, 15.403], [7.147, 2.872, 23.466], [0.154, 2.541, 21.283], [7.415, 8.938, 19.374], [8.899, 5.466, 24.544], [6.896, 0.119, 20.478], [7.208, 7.895, 21.211], [5.404, 0.204, 24.558], [1.905, 1.461, 22.978], [0.143, 3.782, 19.608], [8.902, 9.243, 23.152], [1.905, 0.204, 24.555], [6.979, 8.285, 17.52], [1.911, 1.105, 20.907], [3.38, 8.991, 19.373], [3.802, 0.113, 20.647], [9.008, 10.249, 19.217], [5.379, 0.032, 12.321], [1.699, 1.7, 17.241], [6.384, 0.762, 16.813], [5.041, 9.358, 15.443], [1.384, 7.585, 16.295], [6.436, 4.653, 15.208], [1.782, 2.158, 13.458], [7.204, 3.907, 19.152], [8.447, 5.57, 14.639], [8.451, 1.404, 15.652], [5.354, 8.208, 19.399], [1.735, 10.348, 19.18], [4.608, 1.578, 14.949], [8.089, 8.014, 15.373], [6.087, 2.007, 12.614], [9.057, 7.719, 19.32], [2.311, 3.895, 15.287], [2.003, 2.442, 19.451], [0.112, 1.597, 15.358], [0.808, 8.851, 17.313], [4.842, 0.384, 16.143], [5.203, 4.257, 13.498], [3.566, 8.091, 17.521], [0.122, 7.833, 21.34], [6.741, 6.514, 11.924], [2.327, 8.134, 15.045]]}, "structure_after_r2SCAN": {"cell_angstrom": [10.5, 10.5, 30.0], "elements": "Si O Si Si Si O O Si O O Si O O O O O Si O Si O O O O Si O Si Si O O O O Si O O O Si Si Si O O O Si Si Si Si O Si O O O O O O Si O O Si O O O O O O O O O Si O O Si O O Hf Hf O O O O Hf O Hf O O O O O O O Hf O O O O Hf Hf O O O Hf Hf O O Hf Hf O O O Hf O O O O O O O Hf Hf O Hf O O O O O O O O Hf O Hf O Hf Hf O O Hf O Hf O Hf O Hf Hf O O O Ce O O Tc Ce O Ce O Ce O O O Ce Ce O O O O O Tc O O O O O", "tags": "000101000001100001110101011000110100001110110110101011000011010011101011212221211122111211212222122122212211221122212211112211121211211221221111111111111111111111111111111", "positions_angstrom": [[4.517, 4.554, 6.006], [3.075, 4.313, 6.699], [4.161, 9.939, 6.023], [7.937, 7.192, 12.035], [8.043, 7.101, 6.088], [4.276, 0.349, 10.021], [4.951, 3.144, 5.349], [3.866, 0.668, 8.504], [1.1, 3.578, 8.366], [8.564, 9.489, 8.454], [5.426, 1.963, 6.366], [6.727, 3.832, 17.079], [6.706, 9.914, 10.146], [9.339, 2.092, 8.094], [1.422, 2.11, 6.258], [8.844, 5.83, 5.492], [1.598, 0.598, 6.839], [4.802, 8.27, 10.866], [0.906, 0.868, 14.407], [7.861, 8.184, 13.318], [9.036, 8.365, 6.15], [-0.097, 2.883, 17.74], [6.899, 2.22, 6.932], [2.584, 4.65, 16.548], [2.257, 0.732, 8.318], [5.259, 6.71, 10.892], [8.197, 9.327, 10.015], [7.51, 6.721, 7.586], [4.508, 1.939, 7.72], [8.569, 0.456, 6.197], [1.5, 5.853, 16.955], [8.997, 4.919, 13.394], [5.689, 4.797, 7.113], [2.304, 4.38, 12.604], [2.621, 10.382, 5.804], [6.006, 6.187, 7.885], [9.541, 4.578, 6.208], [8.461, 1.982, 6.713], [7.438, 2.17, 10.8], [5.729, 6.153, 9.454], [9.225, 10.015, 11.067], [9.264, 9.726, 6.987], [3.85, 4.384, 12.117], [1.426, 3.684, 13.745], [1.624, 3.633, 6.813], [0.183, 10.338, 13.369], [9.455, 0.37, 12.409], [5.227, 0.574, 5.551], [4.02, 5.815, 11.395], [0.638, 4.596, 5.948], [3.996, 5.377, 16.354], [5.017, 7.252, 7.164], [-0.055, 4.32, 13.774], [5.252, 9.83, 10.844], [9.304, 4.631, 7.841], [4.519, 5.859, 5.015], [5.155, 7.275, 5.538], [0.322, 10.137, 7.032], [9.913, 1.828, 11.855], [8.191, 7.795, 10.553], [6.736, 7.377, 5.154], [8.222, 3.729, 12.572], [4.384, 8.617, 5.116], [4.37, 9.854, 7.662], [9.137, 6.141, 12.348], [9.63, 3.742, 10.248], [8.798, 2.853, 11.303], [8.979, 3.137, 5.691], [8.274, 9.755, 15.904], [10.008, 3.449, 8.726], [4.353, 3.1, 11.282], [8.146, 0.671, 13.332], [3.219, 2.694, 23.578], [1.449, 6.243, 21.0], [8.463, 1.283, 23.093], [3.222, 1.321, 25.053], [1.472, 3.812, 23.276], [2.739, 3.496, 17.653], [-0.279, 2.697, 23.574], [4.826, 5.456, 18.996], [4.964, 1.254, 21.012], [3.185, 7.73, 21.339], [4.968, 1.283, 23.092], [3.217, 6.581, 25.024], [3.188, 2.468, 21.468], [1.369, 7.644, 19.544], [6.731, 2.358, 21.449], [1.474, 9.068, 23.264], [4.963, 6.461, 20.908], [6.644, 5.238, 20.951], [6.72, 4.142, 25.097], [8.651, 4.908, 19.313], [3.216, 4.139, 25.098], [-0.277, 7.951, 23.544], [4.968, 5.29, 24.662], [8.468, 3.808, 23.282], [6.556, 2.4, 14.563], [3.226, 9.377, 25.082], [8.473, 0.027, 24.67], [-0.277, 8.934, 19.818], [4.968, 3.809, 23.286], [-0.278, 4.142, 25.091], [6.723, 7.948, 23.549], [3.143, 3.738, 19.732], [-0.281, 6.581, 25.016], [4.965, 6.536, 23.07], [-0.273, -0.132, 21.262], [8.501, 6.217, 20.949], [4.977, 9.066, 23.267], [1.472, 6.541, 23.066], [1.412, 4.843, 19.521], [-0.304, 5.123, 21.291], [6.717, 1.323, 25.054], [-0.276, 9.379, 25.082], [-0.278, 1.322, 25.044], [8.4, 1.022, 20.916], [3.224, 7.949, 23.546], [6.717, 6.582, 25.025], [4.87, 6.944, 17.513], [3.724, 0.086, 18.028], [8.5, 2.334, 19.468], [10.102, 7.091, 15.517], [8.464, 6.538, 23.067], [6.726, 9.378, 25.088], [5.928, 6.694, 15.687], [3.331, 5.196, 21.141], [4.836, 2.546, 19.453], [1.471, 5.29, 24.655], [1.922, 0.362, 15.553], [6.717, 2.695, 23.579], [-0.273, 2.387, 21.396], [7.002, 8.787, 19.479], [8.47, 5.289, 24.657], [6.444, -0.028, 20.55], [6.784, 7.742, 21.318], [4.975, 0.027, 24.671], [1.476, 1.285, 23.091], [-0.284, 3.642, 19.728], [8.472, 9.066, 23.265], [1.475, 0.027, 24.668], [6.599, 8.129, 17.606], [1.493, 0.96, 21.019], [2.991, 8.861, 19.468], [3.36, -0.047, 20.806], [8.593, 10.103, 19.349], [5.32, 0.045, 12.297], [1.29, 1.542, 17.359], [6.36, 0.87, 17.322], [4.993, 9.745, 15.599], [1.059, 7.518, 16.327], [5.958, 4.472, 15.247], [1.538, 2.09, 13.546], [6.776, 3.754, 19.229], [8.055, 5.341, 14.639], [8.087, 1.248, 15.469], [4.945, 8.035, 19.486], [1.318, 10.227, 19.263], [4.226, 1.917, 15.922], [7.722, 7.788, 15.427], [5.947, 2.073, 12.342], [8.649, 7.576, 19.435], [2.032, 3.944, 15.228], [1.578, 2.31, 19.567], [-0.242, 1.537, 15.391], [0.457, 8.771, 17.341], [4.791, 0.515, 16.693], [4.84, 4.211, 13.419], [3.179, 7.934, 17.585], [-0.293, 7.67, 21.451], [6.479, 6.458, 11.943], [2.045, 8.072, 15.114]]}, "run_times": ["melt and quench of 2 cells with the learned potential PET-MAD, 64 runs (171 atoms): 2,659 to 7,281 s each on 4 vCPUs (AMD EPYC, Intel Xeon).", "r²SCAN relaxation, 127 runs (171 atoms): 703 to 15,956 s each on 16 vCPUs (AMD EPYC, Intel Xeon).", "HSE06 single point, 4 runs (171 atoms): 905 to 3,491 s each on 16 vCPUs (AMD EPYC, Intel Xeon).", "r²SCAN relaxation, with no result as it passed its time limit: 21,604 s on 16 vCPUs (AMD EPYC)."]}